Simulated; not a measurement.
{"formula": "CdSnSb2", "space_group": "I-42d", "property": "band gap", "method": {"name": "HSE06, without phonons or spin–orbit coupling, but for the values that name the coupling", "program": "dft"}, "notes": ["The change that spin–orbit coupling makes to the gap is from HSE06 made self-consistent with it.", "In our tests on 16 gaps under 4 eV, HSE06 with the coupling was 0.2 eV narrower than measured on average, and it can be 1 eV narrower in an ionic crystal."], "caution": "Some of these results are doubtful; see the notes after them.", "structure": {"cell": {"a": 6.533, "c": 12.901}, "sites": [["Cd", "4a", 0, 0, 0], ["Sn", "4b", 0, 0, 0.5], ["Sb", "8d", 0.2481, 0.25, 0.125]], "relaxed_in": "r²SCAN+rVV10", "starting_structure": "a calculated one from the Materials Project"}, "values": {"band_gap_eV": 0.19, "gap_type": "direct", "valence_top_at": "Γ", "conduction_bottom_at": "Γ", "least_direct_gap_eV": 0.19, "band_gap_with_spin_orbit_eV": 0.0}, "ground_state": {"method": "r²SCAN+rVV10", "program": "dft", "energy_above_hull_meV_per_atom": 0, "band_gap_eV": 0.0, "band_gap_with_spin_orbit_eV": 0.0, "magnetic_order": "none"}, "notes_on_the_results": {"notes": ["With the coupling, any gap is under 0.05 eV.", "The remaining notes are on the crystal's structure and ground state.", "The ground state's bands, in r²SCAN+rVV10, touch or overlap only slightly, and that functional can close a real gap."], "on_the_method": {"known_error": "In our tests on 27 semiconductors to which it gave under 1 eV, HSE06 missed the measured gap by 0.2 eV on average."}}, "run_times": {"this_property": ["HSE06 single point with band energies, 6 runs (8 atoms): from 37 s (32 k-points, bands at 3 k-points) to 2.4 min (75 k-points, bands at 1 k-point) on 16 vCPUs, summing to 7.5 min.", "HSE06 single point (8 atoms, 32 k-points): 19 s on 16 vCPUs (AMD EPYC).", "HSE06+SOC single point (8 atoms, 75 k-points): 7.5 min on 16 vCPUs (Intel Xeon).", "Together these used 4.1 vCPU-hours."]}}